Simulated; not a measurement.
{"formula": "Sr5Bi3O", "space_group": "I4/mcm", "property": "orbital make-up of the electronic states", "method": {"name": "r²SCAN+rVV10, with Löwdin's projections of the states", "program": "our DFT code", "known_error": "In our tests on 61 crystals, our DFT code and VASP agreed within 0.05 eV on a centre and 1 point on a share nine times in ten, but another choice of orbitals often changes a share by 10 to 60% of itself, and typically moves a centre by 0.1 eV, or by 0.3 for an early metal's d and 0.7 for a metal's p."}, "notes": ["Our DFT code projects the states on free atoms' orbitals, made orthogonal by Löwdin's method, and our own script averages over energy, so counts and shares are approximate.", "A shell's centre is the mean energy of the middle 80% of its filled states, over all its element's atoms, and its marks are the means around their 10% and 90% points. Its count includes its share of the bonds, so a formally empty shell has one too.", "What a shell has below the lowest energy that is counted, as in the 2s bands of N, O and F, is left out, so its count can be short.", "Energies are from the valence-band top, and states are counted down to −12 eV, or −17 for Bi 6s. A shell may have gaps between its marks, so its centre is a mean and needn't be a level. Weight in a distant band can pull a mark far out, and the centre too.", "The shares of the highest filled and the lowest empty state are means over any states that are degenerate with them. Those within 0.3 eV can differ, since a flatter band nearby can outweigh that state.", "The rest of the states lies in shells that aren't named, such as most elements' outer s, or in no orbital, as between the atoms. Most metals' empty p shells aren't projected on, so their neighbours' counts and shares take in part of that weight.", "The empty d shell of Sr is projected on for the shares, and not for the counts.", "The d shell of Sr is wide enough to take in part of the neighbours' states, so its weight in the filled states can be too high.", "These states are calculated without spin–orbit coupling, which would split Bi 6p, and could mix or swap the make-up of the band edges.", "The remaining notes are on the crystal's structure and ground state.", "Without spin–orbit coupling, the gap in r²SCAN+rVV10 of a compound of Pb, Bi or Po can be far wider than the real one, as it is in PbTe and Bi₂Te₃.", "r²SCAN+rVV10 can choose the wrong magnetic order, or give one to a crystal that really has none."], "caution": "The crystal's structure or ground state is in some doubt; see the notes after the results.", "values": {"filled_shells": {"Bi 6s": {"electrons_per_atom": 1.8, "centre_eV": -10.18, "lower_mark_eV": -10.7, "upper_mark_eV": -9.7}, "Bi 6p": {"electrons_per_atom": 4.7, "centre_eV": -1.61, "lower_mark_eV": -2.8, "upper_mark_eV": -0.8}, "O 2p": {"electrons_per_atom": 5.4, "centre_eV": -3.51, "lower_mark_eV": -3.7, "upper_mark_eV": -2.8}}, "shares_within_0.3_eV_of_the_valence_band_top_percent": {"Bi 6p": 64, "Sr 4d": 30, "Bi 6s": 2, "O 2p": 1, "the rest": 3}, "shares_within_0.3_eV_of_the_conduction_band_bottom_percent": {"Bi 6p": 58, "Sr 4d": 31, "Bi 6s": 2, "the rest": 8}, "shares_of_the_highest_filled_state_percent": {"Bi 6p": 67, "Sr 4d": 28, "O 2p": 2, "Bi 6s": 2, "the rest": 2}, "shares_of_the_lowest_empty_state_percent": {"Bi 6p": 58, "Sr 4d": 25, "Bi 6s": 4, "the rest": 13}}, "structure": {"cell": {"a": 8.822, "c": 15.297}, "sites": [["Sr", "4c", 0, 0, 0], ["Sr", "16l", 0.1475, 0.6475, 0.1532], ["Bi", "4a", 0, 0, 0.25], ["Bi", "8h", 0.3558, 0.8558, 0], ["O", "4b", 0, 0.5, 0.25]], "relaxed_in": "r²SCAN+rVV10", "starting_structure": "a calculated one from the Alexandria database"}, "ground_state": {"method": "r²SCAN+rVV10", "program": "our DFT code", "energy_above_hull_meV_per_atom": 16, "magnetic_order": "antiferromagnetic"}, "notes_on_the_results": {"notes": ["The remaining notes are on the crystal's structure and ground state.", "The moments vanish in a run with spin–orbit coupling, so the magnetic order that is given may exist only without it."]}, "run_times": {"this_property": ["Our DFT code, r²SCAN+rVV10 single point with density of states, 2 runs (36 atoms, 3×3×3 k-mesh, 180-point k-mesh for the density of states, spin-polarised): 8.1 to 8.7 min each on 16 vCPUs (AMD EPYC).", "Of these, the runs added for the analysis of the shells (methods run: r²SCAN+rVV10) used 2.2 vCPU-hours.", "Of these, the runs added for the analysis of the band edges (methods run: r²SCAN+rVV10) used 2.3 vCPU-hours.", "A calculation may also rest on runs that weren't added for it."]}}